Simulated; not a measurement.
{"formula": "Mg2Ir2Si", "space_group": "Immm", "property": "optical response and colour of a metal", "method": {"name": "r²SCAN", "program": "dft", "known_error": "In our tests on 21 metals, its reflectance near 633 nm missed the measured one by 4 percentage points in the median, but by 19 to 28 in copper, TiN and AuAl₂, and in an earlier test by 38 in VN."}, "notes": ["The spectrum is that of independent particles, without local fields or spin–orbit coupling. The free electrons' damping isn't calculated, but taken as 0.1 eV. The transitions between bands are smeared by 0.1 eV, and their lifetimes, which would smooth peaks and dips, are left out.", "A reflectance is a flat surface's at normal incidence, and the colour is that of its mirror reflection in daylight. They and ε are means over polarisations. The film is free-standing and has that mean ε, and the sunlight is AM1.5G. The sphere is far smaller than the wavelength, and a value for a range is a mean over photon energy.", "The lowest plasmon is taken as the first energy at which ε₁ rises through zero with an ε₂ under 2, or under 5 if that zero is sharp. The strongest peak of energy loss can lie far higher. Over 8 eV ε₁ often grazes zero, so the plasmon can be many eV wide, and another zero could have counted. Its energy hasn't been tested against measurement."], "structure": {"cell": {"a": 3.659, "b": 5.501, "c": 8.225}, "sites": [["Mg", "4i", 0, 0, 0.2955], ["Ir", "4g", 0, 0.2619, 0], ["Si", "2b", 0, 0.5, 0.5]], "relaxed_in": "r²SCAN", "starting_structure": "a calculated one from the Alexandria database"}, "values": {"unscreened_plasma_energy_of_free_electrons_eV": 5.71, "least_unscreened_plasma_energy_over_polarisations_eV": 4.59, "polarisation_of_plasmon_and_onset": "along a", "lowest_plasmon_eV": 19.12, "interband_onset_eV": null, "reflectance_percent": {"450 nm": 40, "550 nm": 44, "633 nm": 47, "650 nm": 47}, "permittivity_at_633_nm": {"ε1": -2.5, "ε2": 9.9}, "interband_ε2": {"0.5 eV": 41, "0.75 eV": 25, "1 eV": 13, "1.25 eV": 8.6, "1.5 eV": 12, "2 eV": 9.3, "3 eV": 8.3, "5 eV": 8.6}, "plasmonic_quality_−ε1/ε2_at_633_nm": 0.25, "colour_CIELAB": {"L*": 72, "a*": 0, "b*": 4, "C*": 4}, "sunlight_absorbed_by_an_opaque_piece_percent": 44, "daylight_through_a_10_nm_film_percent": 42, "width_of_hyperbolic_range_eV": 0.0, "absorption_of_a_small_sphere_in_water_um2_per_um3": {"400 to 700 nm": 19, "700 to 1350 nm": 10}, "mean_interband_ε2_from_800_to_2500_nm": 18}, "ground_state": {"method": "r²SCAN", "program": "dft", "energy_above_hull_meV_per_atom": 12, "magnetic_order": "none"}, "notes_on_the_results": {"notes": ["The free electrons' plasma energy is 5.71 eV (7.2 along a, 5.0 along b and 4.6 along c). The plasmon is given for light polarised along a, where the crystal conducts best. That polarisation's ε₁ first rises through zero at 4.42 eV, but with an ε₂ of 5.7 that is too damped to count as a plasmon. The lowest zero that is sharp, or has little loss, is the plasmon at 19.12 eV.", "Up to 8 eV, the mean ε₂ of the transitions between bands has local peaks of 13 at 1.6 eV and 11 at 5.4 eV. For light polarised along a, the ε₂ of the transitions between bands is already over 1 at 0.3 eV, the lowest energy that is looked at, so no onset is given. A clear window, in which it stays under 1 just above the plasmon, is looked for only where the plasmon lies under 5 eV.", "At 633 nm, by axis, ε is −14 + 13i along a, 1.3 + 6.6i along b and 5.6 + 9.7i along c. Depending on the polarisation, it reflects 73% along a, 31% along b and 36% along c, a contrast of 41 points by the unrounded values.", "The absorption of a small sphere of it in water has no strong, clear peak between 0.5 and 5 eV, but rises to 42 μm² per μm³ by 5 eV. The sphere's plasmon needs ε₁ near −3.5 and a small ε₂.", "From 1.34 eV to 4.42 eV, ε₁ is negative for one polarisation and positive for another, and that is the widest of several such stretches. But to count as hyperbolic it has to be larger in size than ε₂ in both, and no such range is 0.05 eV wide. Within that stretch it comes nearest at 2.52 eV, where ε is −6.3 + 10i along a, 4.1 + 6.6i along b and 2.6 + 11i along c.", "The remaining notes are on the crystal's structure and ground state.", "The crystal lies 12 meV per atom above another structure of this formula, one from our own calculations in space group C2/m."]}, "run_times": {"this_property": ["r²SCAN single point with independent-particle optics (5 atoms, 768 k-points, 36 empty bands): 11 min on 4 vCPUs (AMD EPYC)."]}}